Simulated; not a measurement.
{"formula": "MgSb", "space_group": "Pbca", "property": "spin–orbit splittings at the band edges", "method": {"name": "r²SCAN with spin–orbit coupling", "program": "dft", "known_error": "In our tests on 11 semiconductors with no atom heavier than tellurium, r²SCAN's split-off energies were typically 5% under the measured ones (in Carrier and Wei, arXiv:cond-mat/0403409), while its gaps are usually too narrow, and its spin splittings have had only one test against measurement (Sakano et al., arXiv:1205.3005)."}, "notes": ["The bands, and so the gap, were made self-consistent with spin–orbit coupling, with no atom moved.", "The crystal has an inversion, which with time reversal keeps every level twofold, so no band's spins are split.", "Coordinates of k are in the reciprocal axes of the conventional cell.", "The remaining notes are on the crystal's structure and ground state.", "Without spin–orbit coupling, a narrow gap in r²SCAN+rVV10 of a compound of Sb, Te, Hg or Tl can be too wide as well as too narrow."], "values": {"r²SCAN_gap_without_the_coupling_eV": 1.18, "r²SCAN_gap_with_the_coupling_eV": 1.12, "valence_top_at": "near k = (0.5, 0.08, 0)", "conduction_bottom_at": "near k = (0.28, 0.26, 0.12)", "valence_spin_splitting_meV": 0, "valence_spin_splitting_coefficient_α_eV_Å": 0, "conduction_spin_splitting_meV": 0, "conduction_spin_splitting_coefficient_α_eV_Å": 0}, "structure": {"cell": {"a": 6.295, "b": 8.444, "c": 8.501}, "sites": [["Mg", "8c", 0.0302, 0.1227, 0.1439], ["Sb", "8c", 0.1534, 0.5742, 0.9016]], "relaxed_in": "r²SCAN+rVV10", "starting_structure": "a guess, made by putting other elements into another crystal's structure, and relaxing or resizing it with learned potentials"}, "ground_state": {"method": "r²SCAN+rVV10", "program": "dft", "energy_above_hull_meV_per_atom": 44, "magnetic_order": "none"}, "notes_on_the_results": {"notes": ["Without the coupling, neither edge is a threefold level that lies clear of the other bands, so no split-off energy is given."]}, "run_times": {"this_property": ["r²SCAN single point, 2 runs (16 atoms): 15 s (24 k-points) and 17 s (96 k-points) on 4 vCPUs (AMD EPYC).", "r²SCAN single point with band energies, 5 runs (16 atoms, 24 k-points): from 10 s (bands at 45 k-points) to 18 s (bands at 55 k-points) on 16 vCPUs, summing to 66 s.", "r²SCAN+SOC single point with band energies (16 atoms, 24 k-points, with a search for the band edges over many further k-points): 19 s on 16 vCPUs (AMD EPYC).", "Together these used 25 vCPU-minutes."]}}